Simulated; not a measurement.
{"property": "core-level binding energies and their shifts (XPS)", "surface": "amorphous SiO₂ with 4.1 OH per nm²", "species": "PhSH (benzenethiol), adsorbed whole. No atom of it is within bonding distance of the surface. It donates 1 hydrogen bond and accepts 1 hydrogen bond.", "structure_from": "r²SCAN+rVV10 in our DFT code relaxed it, after a search with a learned potential. It's the lowest structure found in which the adsorbate stays whole, and its reactions, which may lead lower, weren't searched for. In that functional it lies at -0.94 eV from the clean slab and the free adsorbate.", "series": ["Core levels after adsorption of H2S and the thiols, RSH, on amorphous SiO₂ with 4.1 OH per nm², changing the group R", "Core levels after adsorption of substituted benzenes on amorphous SiO₂ with 4.1 OH per nm², changing the substituent", "Core levels after adsorption of PhSH on hydroxylated amorphous oxides, changing the oxide", "Core levels after adsorption of PhSH on the metals, nitrides and oxides that meet in selective deposition, changing the surface", "Core levels after adsorption of PhSH on amorphous SiO₂, changing how the surface is ended"], "slab": "The slab was cut from a glass that the learned potential PET-MAD-S 1.6 quenched from the melt, and that r²SCAN+rVV10 relaxed to zero stress. Its lower part is held, and the cut bonds there are capped with H or OH. That potential chose which silanols to condense, and annealed the top, and r²SCAN+rVV10 then chose among several forms. Here its cell has 60 O, 29 Si, 18 H, S and 6 C in all, on 1.45 nm², which makes 0.69 of the added species per nm². This is one patch of 1.5 nm² of one glass, whose sites differ from each other and from other patches'. It has strained small rings, and hollows about 5 Å deep. The clean face is metastable, as a rearranged form of a slab of 101 atoms lies about 1.6 eV lower in r²SCAN+rVV10.", "definition": "A binding energy is the energy that takes one electron out of that atom's core shell, with the other electrons relaxed and the nuclei held, as in the main line of an X-ray photoelectron spectrum (XPS). It counts from the clean face's vacuum level, with the substrate's own lines held where they are on the clean face, as spectra are aligned in practice. A measured spectrum counts from the sample's Fermi level, and so lies several eV lower, so it's the distances between the lines here, the substrate's included, that compare with one. A shift is this line less the other, so that a positive one is a higher binding energy. Its initial-state part is the change in the depth of the shell's Kohn–Sham level without a hole, and its final-state part is the rest, which is negative where the hole is better screened. Satellites, multiplets and vibrations are left out.", "method": "Plane-wave PAW DFT in VASP 6.6.1, in r²SCAN, HSE06 and PBEsol, all on that one structure, with a cutoff of 450 eV, real-space projectors, Gaussian smearing of 0.05 eV, the Γ point, and the Coulomb kernel cut off across the vacuum. The PAW files are O, Si_GW, H, S_GW and C. Each energy is the difference of two self-consistent total energies, with and without the hole (ΔSCF). The hole is spherical and has no spin, and the rest of the core is frozen. The runs have no spin. The electron leaves the slab. Our own classical correction turns the thin slab, with a hole in every cell, into a thick solid with one hole. It treats the hole as a charge in a layered dielectric (after Komsa and Pasquarello, Phys. Rev. Lett. 110, 095505, 2013), whose permittivity is the slab's own answer to a field in r²SCAN. With a hole the bands' fillings are held, with few or no empty bands, so VASP's warnings of too few bands and of their order are expected. The energy is minimised until a step gains under 3 meV, or for at most 16 steps (twice, if those still gain over 30), in PBEsol from the ground state's orbitals, and then in each other functional from the last one's. That aims at the state which grows out of the ground state, though where the hole pulls an empty level down, electrons can drift into it. Charges are Bader's, from critic2, and count the hole's own. They're only a rough guide to a shift, since a hole makes its atom's basin swell, and the border between two atoms of one element moves easily. So a species' gain of Bader electrons overstates what the hole draws from the slab, most of all where its atom is bonded to the surface. A bond here is a distance within about 0.4 Å of the sum of two covalent radii.", "scale": "The calculation gives only differences, so each functional is made to match one measured line of each element, which no shift depends on: S 2p3/2 at 170.2 eV in H2S gas (as given by Jolly, 1980); C 1s at 290.84 eV in CH4 gas (as given by Wang and Chong, 2025); O 1s at 539.9 eV in H2O gas (as given by Ozaki et al., 2016); Si 2p3/2 at 107.1 eV in SiH4 gas (our estimate from the 107.3 eV that Ozaki et al., 2016 give for Si 2p, which we take for the doublet's centre).", "known_errors": "Our lab check was on OH, water and small molecules on oxides, half of them on TiO₂. r²SCAN missed 14 measured shifts between two lines of one element in one sample by 0.30 eV on average, or 11% of their mean size (HSE06 by 0.31 eV and PBEsol by 0.29 eV), and by 1.1 at most, and had the right sign in 14 of the 14 of 0.2 eV or more. It missed 4 distances between lines of unlike elements by 0.34 eV on average, or 0.16% (HSE06 by 0.26 eV and PBEsol by 0.53 eV), and by 0.5 at most. That met our own marks. It had no case like this one, with such a species on this sort of substrate, so these values' errors may be larger. On the molecules by which we chose the PAW files, r²SCAN's shifts differed on average from those of all-electron PySCF, whose whole core relaxes, by 0.29 eV for S (6%; 6 molecules; 0.05 eV in the final-state part alone), 0.05 eV for C (1%; 10 molecules; 0.03 eV in the final-state part alone), 0.03 eV for O (2%; 8 molecules; 0.05 eV in the final-state part alone) and 0.18 eV for Si (7%; 6 molecules; 0.11 eV in the final-state part alone). In tests on a few insulators and semiconductors, a line moved by 0.03 eV on average and 0.16 at most with the holes twice as far apart, at the same coverage (21 holes, in PBEsol); by 0.03 eV on average and 0.10 at most with a thicker slab (9 holes, in PBEsol); by 0.01 eV on average and 0.08 at most with a finer k-mesh (15 holes, in PBEsol); by 0.03 eV on average and 0.13 at most with a cutoff of 600 eV and exact projectors (9 holes, in r²SCAN). Between our thin slabs of one compound, the distance of the substrate's own lines from each other varies by up to about 0.4 eV (0.7 in SrTiO₃). No shift of a surface species from a free molecule was checked against measurements, and such a one also has the error of the face's vacuum level. The lines are for this coverage, and include the field of the species in the other cells. In three PBEsol tests outside metals, a quarter of the coverage moved a line by 0.14 to 0.37 eV, or 14 to 27% of the species' change to the vacuum level. A line also depends on its structure: bonds 0.02 Å shorter moved one molecule's Hf 4f by 0.22 eV.", "substrate": {"about": "Its own lines are of a hole on one atom near the clean slab's middle, which is only 5 Å under its outermost atoms, moved by their initial-state shifts to the mean of that element's atoms there.", "binding_energy_eV": {"Si 2p3/2": {"r²SCAN": 108.86, "HSE06": 108.91, "PBEsol": 108.59}, "O 1s": {"r²SCAN": 538.2, "HSE06": 538.17, "PBEsol": 538.16}}, "standard_deviation_of_those_atoms'_levels_in_r²SCAN_eV": {"Si": 0.18, "O": 0.16}, "electronic_permittivity_in_the_slab's_middle_in_r²SCAN": 2.3, "change_of_the_vacuum_level_from_the_clean_face's_in_r²SCAN_eV": 0.07}, "lines": [{"line": "S 2p3/2", "atom": "S1", "which_is": "S in PhSH (which has no bond to the surface), bonded to H and C", "atoms_like_it_with_itself": 1, "bond_lengths_ang": {"H": [1.35], "C": [1.77]}, "hydrogen_bonds": ["accepted from O, 2.16 Å from the H", "donated to O, 2.22 Å from the H"], "height_over_the_clean_face's_outermost_heavy_atom_ang": 0.9, "binding_energy_eV": {"r²SCAN": 169.08, "HSE06": 169.11, "PBEsol": 169.08}, "shifts": [{"from": "free PhSH's S bonded to H and C", "eV": {"r²SCAN": -0.32, "HSE06": -0.32, "PBEsol": -0.36}, "initial-state_part_in_r²SCAN_eV": 0.45, "final-state_part_in_r²SCAN_eV": -0.77}], "in_r²SCAN": {"bader_charge_without_and_with_the_hole_e": [0.01, -0.05], "species'_gain_of_bader_electrons_with_the_hole": 0.11, "correction_for_the_hole's_images_already_included_eV": 2.36}}, {"line": "C 1s", "atom": "C2", "which_is": "C in PhSH (which has no bond to the surface), bonded to 2 C and S", "atoms_like_it_with_itself": 1, "bond_lengths_ang": {"C": [1.39, 1.39], "S": [1.77]}, "height_over_the_clean_face's_outermost_heavy_atom_ang": -0.1, "binding_energy_eV": {"r²SCAN": 290.6, "HSE06": 290.64, "PBEsol": 290.64}, "shifts": [{"from": "free PhSH's C bonded to 2 C and S", "eV": {"r²SCAN": -0.55, "HSE06": -0.57, "PBEsol": -0.61}, "initial-state_part_in_r²SCAN_eV": 0.21, "final-state_part_in_r²SCAN_eV": -0.76}], "in_r²SCAN": {"bader_charge_without_and_with_the_hole_e": [-0.26, -1.25], "species'_gain_of_bader_electrons_with_the_hole": 0.07, "correction_for_the_hole's_images_already_included_eV": 2.28}}, {"line": "C 1s", "atom": "C3", "which_is": "C in PhSH (which has no bond to the surface), bonded to H and 2 C", "atoms_like_it_with_itself": 5, "bond_lengths_ang": {"H": [1.08], "C": [1.39, 1.39]}, "height_over_the_clean_face's_outermost_heavy_atom_ang": -1.8, "binding_energy_eV": {"r²SCAN": 289.63, "HSE06": 289.67, "PBEsol": 289.64}, "shifts": [{"from": "free PhSH's C bonded to H and 2 C (the one at 290.37 eV in r²SCAN, 1.39 and 1.39 Å from its heavy neighbours)", "eV": {"r²SCAN": -0.74, "HSE06": -0.76, "PBEsol": -0.79}, "initial-state_part_in_r²SCAN_eV": 0.09, "final-state_part_in_r²SCAN_eV": -0.83}], "in_r²SCAN": {"bader_charge_without_and_with_the_hole_e": [0.1, -1.23], "species'_gain_of_bader_electrons_with_the_hole": 0.07, "range_of_the_like_atoms'_initial-state_shifts_from_this_one_eV": [-0.15, 0.11], "correction_for_the_hole's_images_already_included_eV": 2.23}}], "agreement_of_the_functionals": {"shifts_whose_sign_they_agree_on": 3, "shifts_whose_sign_they_disagree_on": 0, "their_mean_span": "0.05 eV, or 10% of the shifts' mean size"}, "structure": {"about": "In Å, with z along the outward normal. The atoms with lines are numbered, and the rest of the species and the slab's nearest atoms follow.", "cell_ang": [[12.048, 0.0, 0.0], [-0.184, 12.041, 0.0], [0.0, 0.0, 22.0]], "atoms": ["S1 0.00 0.00 0.00", "C2 1.35 0.40 -1.08", "C3 2.94 -0.17 -2.78", "C 1.88 -0.53 -1.97", "C 3.50 1.10 -2.70", "C 2.98 2.02 -1.79", "C 1.90 1.67 -0.99", "H -0.50 -1.02 -0.71", "H 1.46 -1.53 -2.03", "H 3.34 -0.89 -3.49", "H 4.33 1.37 -3.33", "H 3.42 3.01 -1.71", "H 1.49 2.40 -0.29", "H -1.43 1.35 -0.88", "O -1.94 -2.58 -1.39", "O -6.07 -0.74 -3.61", "H -2.02 -3.19 -0.65", "O -6.13 3.94 -1.78", "O -5.31 2.56 -3.96", "O -6.99 -2.75 -2.17", "O 0.75 -1.58 -4.92", "O 1.76 -3.90 -3.85", "H -6.18 4.88 -2.01", "O -2.18 1.87 -1.25", "O 0.78 3.70 -3.43", "Si -5.82 -1.63 -2.24", "O 0.50 1.09 -4.50", "H -5.68 0.23 -1.06", "Si -4.99 2.99 -2.40", "O -4.89 1.65 -1.49", "O -9.11 3.54 -5.54", "O -1.03 4.28 -1.69", "O -6.71 -0.88 -6.31", "Si 0.82 -3.21 -4.99", "Si -5.61 -1.06 -5.12", "O -6.83 4.50 -4.64", "Si -5.58 3.59 -5.16"]}, "run_times": ["the ground state of a slab in VASP, in PBEsol and then r²SCAN and then HSE06, with its answer to a field (114 atoms): 1,215 s on 16 vCPUs (AMD EPYC).", "a core hole of a slab in VASP, in PBEsol and then r²SCAN and then HSE06, 3 runs (114 atoms): 539 to 972 s each on 16 vCPUs (AMD EPYC, Intel Xeon)."]}